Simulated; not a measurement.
{"property": "capture of carriers at a defect's level", "host": "monoclinic HfO₂", "formula": "HfO2", "space_group": "P2_1/c", "defect": "Lu on a site of Hf next to Sn on a site of Hf", "symbol": "Lu_Hf–Sn_Hf", "level": "(-1/-2)", "series": ["Capture at the levels of Lu_Hf–Sn_Hf in monoclinic HfO₂", "Capture at the (-1/-2) level of Lu_Hf in monoclinic HfO₂, alone and with a neighbouring defect", "Capture at the (-1/-2) level of Sn_Hf in monoclinic HfO₂, alone and with a neighbouring defect"], "method": "Every value is calculated by DFT, and not measured, in our plane-wave PAW DFT code. Each is under its method's name: the screened hybrid HSE06; DD-r²SCAN, which is r²SCAN with a share of 1/ε∞ = 0.22 of unscreened exact exchange; the middle-range hybrid HISS; or plain r²SCAN, whose gap is too narrow. The cell has 144 sites, on r²SCAN's lattice, with one mean-value k-point and smooth cutoffs centred on 510 eV (HSE06 and HISS) and 540 eV (DD-r²SCAN and r²SCAN). Each charge's start came from a search of many sites, shapes and spins in r²SCAN and HSE06, on an earlier build. HSE06 relaxed those starts. To find two states that a downhill path joins, one charge's structure is then given the other charge and relaxed. Each method relaxed both states at those spins, and followed each along the line through the minima, with closed shells kept unpolarised. Lower electronic states were searched for at both minima's structures, and not at the other points. The points take a looser SCF tolerance than the default, which moved a test's energy by under 0.2 meV. Where the carrier leaves its orbital on the defect, the difference of the two curves is extended as a straight line. Levels have Kumagai and Oba's correction (Phys. Rev. B 89, 195205), and count from that method's own band edges. The ions beyond the cell are added, as a second vibration that a point charge displaces, to the relaxation energies, Huang–Rhys factors, light, barriers and cross-sections. Cross-sections follow Alkauskas, Yan and Van de Walle (Phys. Rev. B 90, 075202), on each method's anharmonic curves. All take HSE06's electron–phonon coupling with the bands within 26 meV of the edge, uncorrected for the cell's charge, and a point charge's Sommerfeld factor at HSE06's harmonic mean mass. That analysis is by our own code. There is no spin–orbit coupling, dispersion term, vibrational entropy or narrowing of the gap by vibrations.", "lab_check": {"result": "This kind missed most of the marks that were set before it was compared with measurements. Only its levels passed. The figures are HSE06's, mostly for Si, Ge and GaN, and no gate oxide or silicon nitride was checked.", "levels": "Passed in HSE06 and DD-r²SCAN, and missed in the other two. 55 of 57 were found, and missed by 0.13 eV on average (10% of the gap), and by up to 0.67. DD-r²SCAN's missed by 0.13, HISS's by 0.18 and r²SCAN's by 0.28. Differences within a host missed by 0.14 eV, which is 90% of their mean size, though those over 0.2 eV had the right sign in 93% of pairs. The only three in oxides (Ga₂O₃ and ZnO) were all about 0.4 eV too shallow (34 to 71% of their depth). HSE06's gaps of GaN and AlN are 8% too narrow, and the other hybrids' 5 to 16% too wide. Oxides' gaps may be further off.", "relaxation_energies": "Missed. 20 were too large by 0.17 eV on average (53% of the measured mean), as an offset and not a factor, and the other hybrids' were larger still. In GaN about 0.07 eV of that comes from how the measured ones are defined. Changes within a host were good to 28%, and those over 0.1 eV had the right sign in 96% of pairs. Ten phonon energies were 37% too low, largely as they leave out the ions beyond the cell.", "light": "Missed. All 16 energies were too low, by 0.45 eV on average (17%; DD-r²SCAN's missed by 12% and HISS's by 11%) and by up to 1.3 in ZnO, though changes over 0.2 eV within a host all had the right sign. Ten widths in GaN were within 11% on average, but their order was unreliable.", "cross_sections": "Missed badly. 30 of 44 got a value. The 16 that release under three times their relaxation energy were off by a median factor of 10, and by up to 10⁵. The other 14 were off by a median factor of about 6,000, and by up to 10¹⁰ or more, nearly all too low, as were all 7 at attractive centres.", "barriers": "Missed. The cross-sections' own had a value for only 11, which missed by 0.02 eV on average, or as much as their size. Of the 16 classical barriers on the curves, 8 were under 0.1 eV, and the rest were 0.12 to 2.3 eV. So a high barrier or a small cross-section here doesn't show that the real capture is slow."}, "known_error": "A random sample, of 69 levels of 25 defects, was repeated in HSE06 in a cell about twice as large, at one k-point. In gaps over 2 eV the levels moved by 0.3% of the gap on average, the relaxation energies by 1.5% of their mean and the barriers by 5% of theirs. In narrower gaps those were 1.3%, 7% and 27%, the last mostly in a few cases. Cross-sections typically moved under twofold, but at worst by over 10⁵ (in Ge). By the later, fuller set of those repeats, about one in nine distances between the minima, and one in seven Huang–Rhys factors, moved by 10% or more. Searching 26 crossings in all coordinates changed their barriers by about 20% of their mean, and lowered 5 by over 0.1 eV. In a small cell, VASP's HSE06 repeated 172 sums of the two relaxation energies to 0.3% of their mean in the wider gaps, and to 0.5% in the narrower. In one more it ended in another electronic state, and was 55% higher. A barrier that rests on an extended curve is rough. Searching 61 defects again, with three times the random moves, found a lower state at 7 of their 183 stable charges (4%).", "definitions": "Q is the mass-weighted distance along the straight line from the higher charge's minimum (x = 0) to the lower's (x = 1). A charge's relaxation energy is its energy at the other's structure above its own minimum. Its phonon energy is from the cell's curvature along Q about that minimum, and its Huang–Rhys factor counts the phonons in its relaxation. A barrier on the curves is the least classical energy at which the two states meet, with the carrier at its band's edge. Tunnelling or a crossing off the line can make a real activation energy far lower, and a repulsive centre's field adds to it. Marcus's is (released − λ)²/4λ, for the mean relaxation energy λ, where the two are within twofold. A capture is inverted if it releases more than the final charge's relaxation energy. Light's energies are vertical ones, between the level and that band's edge. They're given where they lie in the gap and both charges keep the carrier on the defect, and don't show that it glows. A width is at half height, for a Gaussian. It takes one vibration along the line for all those in the cell, and so is narrower than they would give wherever soft and stiff ones both take part. A cross-section is for direct capture by many phonons alone, into one final structure, and is the coefficient over √(3kT/m), with the density-of-states mass. It leaves out capture through excited or hydrogen-like states, other vibrations, Auger capture and light, so a real one can be far larger. The carrier is taken to be in its band, though many oxides trap holes by themselves. A host's atom between the sites, with an empty site beside it, has sometimes just swung aside by about 1 Å, with its bonds whole. A small v is a vacancy.", "notes_with_values_in_HSE06_unless_they_name_another_method": ["In this host HSE06 traps a hole with no defect, about 0.11 eV from its band's edge. So a defect binds one only by as much as its level is deeper than that.", "Some of these results are doubtful; see the notes after them."], "band_gap_eV": {"HSE06": 5.72, "DD-r²SCAN": 6.58, "HISS": 6.58, "r²SCAN": 4.59}, "level_above_valence_band_eV": {"HSE06": 5.04, "DD-r²SCAN": 5.61, "HISS": 5.83, "r²SCAN": 4.26}, "distance_between_the_minima_u½Å": {"HSE06": 2.26, "DD-r²SCAN": 2.38, "HISS": 2.49, "r²SCAN": 2.08}, "longest_move_of_an_atom_Å": {"HSE06": 0.21, "DD-r²SCAN": 0.22, "HISS": 0.23, "r²SCAN": 0.19}, "part_of_each_relaxation_energy_from_ions_beyond_the_cell_eV": 0.28, "states": [{"charge": -1, "net_spin_μB": 0, "structure_in_HSE06": "One Lu lies on a 7-fold site of Hf, with 7 O at 2.14 to 2.35 Å. One Sn lies on a 7-fold site of Hf, with 7 O at 1.99 to 2.53 Å. Those two atoms are 3.88 Å apart.", "relaxation_energy_eV": {"HSE06": 1.4, "DD-r²SCAN": 1.52, "HISS": 1.61, "r²SCAN": 1.25}, "phonon_energy_meV": {"HSE06": 47, "DD-r²SCAN": 48, "HISS": 48, "r²SCAN": 47}, "Huang_Rhys_factor": {"HSE06": 27.0, "DD-r²SCAN": 29.0, "HISS": 31.0, "r²SCAN": 24.0}}, {"charge": -2, "net_spin_μB": 1, "structure_in_HSE06": "One Lu lies on a 7-fold site of Hf, with 7 O at 2.12 to 2.34 Å. One Sn lies on a 7-fold site of Hf, with 7 O at 2.03 to 2.55 Å. Those two atoms are 3.86 Å apart.", "relaxation_is_a_rough_one_from_an_extended_curve_in": "HSE06, DD-r²SCAN, HISS and r²SCAN", "relaxation_energy_eV": {"HSE06": 1.12, "DD-r²SCAN": 1.2, "HISS": 1.3, "r²SCAN": 1.01}, "phonon_energy_meV": {"HSE06": 38, "DD-r²SCAN": 38, "HISS": 38, "r²SCAN": 37}, "Huang_Rhys_factor": {"HSE06": 25.0, "DD-r²SCAN": 27.0, "HISS": 30.0, "r²SCAN": 23.0}}], "electron_capture": {"reaction": "Lu_Hf–Sn_Hf(-1) + e⁻ → Lu_Hf–Sn_Hf(-2)", "centre": "repulsive", "energy_released_eV": {"HSE06": 0.68, "DD-r²SCAN": 0.97, "HISS": 0.74, "r²SCAN": 0.33}, "barrier_rests_on_an_extended_curve_in": "HSE06, DD-r²SCAN, HISS and r²SCAN", "barrier_on_the_curves_eV": {"HSE06": 0.06, "DD-r²SCAN": 0.01, "HISS": 0.08}, "Marcus's_barrier_eV": {"HSE06": 0.07, "DD-r²SCAN": 0.03, "HISS": 0.09, "r²SCAN": 0.14}, "absorbed_light_that_frees_the_carrier_eV": {"HSE06": 2.08, "DD-r²SCAN": 2.48, "HISS": 2.36, "r²SCAN": 1.58}, "direct_multiphonon_cross_section_at_300_K_cm²": {"HSE06": 1.3e-16, "DD-r²SCAN": 5.9e-16, "HISS": 7e-17, "r²SCAN": 7.2e-18}, "its_range_among_the_hybrids_in_decades": 0.9, "in_HSE06": {"coupling_eV_per_u½Å": 0.085, "coupling_taken_at": "Lu_Hf–Sn_Hf(-2)", "Sommerfeld_factor_at_300_K": 0.009, "coefficient_at_300_K_cm³_per_s": 1.2e-09, "cross_section_cm²": {"150 K": 2.5e-17, "450 K": 3e-16}, "its_activation_energy_near_300_K_eV": 0.06}}, "hole_capture": {"reaction": "Lu_Hf–Sn_Hf(-2) + h⁺ → Lu_Hf–Sn_Hf(-1)", "centre": "attractive", "energy_released_eV": {"HSE06": 5.04, "DD-r²SCAN": 5.61, "HISS": 5.83, "r²SCAN": 4.26}, "barrier_on_the_curves_eV": {"HSE06": "over 2.5", "DD-r²SCAN": "over 2.5", "HISS": "over 2.5"}, "Marcus's_barrier_eV": {"HSE06": "over 2.5", "DD-r²SCAN": "over 2.5", "HISS": "over 2.5", "r²SCAN": 2.17}, "emitted_light_eV": {"HSE06": 3.64, "DD-r²SCAN": 4.1, "HISS": 4.22, "r²SCAN": 3.01}, "its_width_at_0_K_eV": {"HSE06": 0.61, "DD-r²SCAN": 0.63, "HISS": 0.64, "r²SCAN": 0.6}, "doubts_on_the_cross_section": "In HSE06 the capture releases over three times its relaxation energy, where one vibration gives far too little, and other routes usually take over. An attractive centre often captures much faster through its hydrogen-like states.", "direct_multiphonon_cross_section_at_300_K_cm²": {"HSE06": "under 1e-24", "DD-r²SCAN": "under 1e-24", "HISS": "under 1e-24", "r²SCAN": "under 1e-24"}, "in_HSE06": {"coupling_eV_per_u½Å": 0.011, "coupling_taken_at": "Lu_Hf–Sn_Hf(-2)", "Sommerfeld_factor_at_300_K": 30.0}}, "agreement_between_methods": {"the_level_lies": {"in the gap's upper half": "HSE06, DD-r²SCAN, HISS and r²SCAN"}, "the_lower_barrier_on_the_curves_is": {"the electron's": "HSE06, DD-r²SCAN, HISS and r²SCAN"}, "the_electron's_capture_is": {"not inverted": "HSE06, DD-r²SCAN, HISS and r²SCAN"}, "the_hole's_capture_is": {"inverted": "HSE06, DD-r²SCAN, HISS and r²SCAN"}, "range_of_λ_among_the_hybrids_as_percent_of_its_mean": 14}, "atoms_in_HSE06": {"orbital_that_takes_the_carrier": "By Löwdin's projections at x = 0.5 and one k-point, which can make like atoms differ, it has 44% on Sn1 (mostly s) and 6% on O3 (mostly p), and 4% on the half of the atoms that is furthest from the defect.", "bonds_and_near_distances_that_change_most_Å_from_-1_to_-2": ["O5–Sn1 2.129 → 2.371", "O3–Sn1 2.087 → 2.305", "O7–Sn1 2.168 → 2.380", "O3–Hf4 2.314 → 2.158", "Hf1–O5 2.281 → 2.192", "O3–Hf3 2.252 → 2.190"], "columns": "atom | place at x = 0, in Å from the defect's middle | move to x = 1, in Å | moments at x = 0 and 1, in μB | Bader charges likewise", "nearest_atoms": ["Lu1 | -1.42 1.30 0.25 | -0.03 0.03 0.01 | 0.00 0.01 | 2.24 2.23", "Sn1 | 1.42 -1.30 -0.25 | -0.06 0.04 0.04 | 0.00 0.41 | 2.62 2.08", "O1 | 0.42 0.20 0.58 | -0.04 0.12 0.01 | 0.00 0.07 | -1.35 -1.36", "O2 | -0.31 -2.34 -0.49 | -0.09 0.03 0.01 | 0.00 0.05 | -1.35 -1.35", "O3 | 2.10 -2.63 1.21 | 0.06 -0.15 0.13 | 0.00 0.09 | -1.38 -1.39", "O4 | 0.68 -0.59 -2.10 | -0.01 0.02 -0.04 | 0.00 0.04 | -1.36 -1.36", "O5 | 2.99 -0.16 -1.12 | 0.12 0.11 -0.13 | 0.00 0.05 | -1.39 -1.40", "O6 | -0.25 2.94 -0.50 | -0.02 0.03 0.02 | 0.00 0.00 | -1.36 -1.37", "O7 | 2.52 -2.79 -1.38 | 0.10 -0.09 -0.05 | 0.00 0.05 | -1.39 -1.39", "O8 | -2.15 -0.18 -1.22 | -0.01 0.01 0.00 | 0.00 0.00 | -1.41 -1.41", "O9 | -0.66 2.02 2.21 | -0.03 0.01 0.03 | 0.00 0.00 | -1.37 -1.37", "O10 | -3.07 2.50 1.29 | -0.02 0.02 0.01 | 0.00 0.00 | -1.42 -1.42", "O11 | -2.59 -0.26 1.48 | 0.00 0.00 0.00 | 0.00 0.00 | -1.41 -1.41", "O12 | -2.62 2.43 -1.43 | -0.01 0.01 0.00 | 0.00 0.00 | -1.41 -1.42", "Hf1 | 1.87 0.92 -2.78 | 0.03 0.00 -0.01 | 0.00 0.01 | 2.77 2.75", "Hf2 | 4.11 -1.67 -2.35 | -0.01 0.00 0.00 | 0.00 0.02 | 2.77 2.77", "Hf3 | 3.25 -1.63 2.87 | -0.01 -0.02 0.00 | 0.00 0.01 | 2.76 2.76", "Hf4 | 1.00 -4.25 2.44 | 0.03 0.01 0.00 | 0.00 0.01 | 2.76 2.76"]}, "curves_in_HSE06": {"columns": "x | Q in u½Å | the cell's energy in eV above its own minimum, of Lu_Hf–Sn_Hf(-1) | of Lu_Hf–Sn_Hf(-2). Brackets mark a point that the curve leaves out, as one charge's electrons are changing their state there or before it, and a dash one that wasn't obtained.", "points": ["-1.19 | -2.70 | 2.636 | –", "-0.91 | -2.07 | 1.431 | –", "-0.63 | -1.42 | 0.627 | –", "-0.33 | -0.75 | 0.164 | (1.100)", "0.00 | 0.00 | 0.000 | (0.766)", "0.25 | 0.57 | 0.081 | 0.476", "0.50 | 1.13 | 0.307 | 0.222", "0.75 | 1.70 | 0.659 | 0.057", "1.00 | 2.26 | 1.118 | 0.000", "1.39 | 3.16 | 2.033 | 0.141", "1.82 | 4.11 | 3.231 | 0.593", "2.26 | 5.12 | 4.711 | 1.391", "2.74 | 6.21 | 6.518 | 2.591"]}, "host_crystal": {"primitive_cell_Å": ["5.1136 0.0000 -0.0068", "0.0000 5.1816 0.0000", "-0.8647 0.0000 5.2237"], "supercell_matrix": [[-1, 2, -1], [1, 2, 1], [2, -1, -1]], "nearest_image_Å": 12.4, "means_over_directions_in_r²SCAN": {"optical_permittivity": 4.55, "static_permittivity": 17.6, "mean_longitudinal_optical_phonon_meV": 83}, "masses_of_one_band_and_valley_in_HSE06": {"electron": {"density_of_states": 1.6, "harmonic_mean": 1.3}, "hole": {"density_of_states": 3.1, "harmonic_mean": 2.7}}}, "notes_on_the_results": {"notes_with_values_in_HSE06_unless_they_name_another_method": ["Lu_Hf–Sn_Hf(-2) is never the lowest charge (a negative U), by at least 0.27 eV: -1 and -3 are equal at 4.77 eV from the valence band's edge.", "In the search for starts this pair at -2 lay above its separated parts at every Fermi level, so there it isn't bound, and would last only while they can't move.", "When the lowest Lu_Hf–Sn_Hf(-2) was given a hole, it relaxed to a state 0.10 eV above the lowest Lu_Hf–Sn_Hf(-1)."]}, "run_times": ["HSE06 relaxation and search for lower electronic states in our DFT code, 4 runs (144 atoms): 32 to 41 s each on one H100.", "HSE06 in our DFT code: both charges' relaxations, the points of both curves, and the searches for lower electronic states (144 atoms): 202 s on one H100.", "HSE06 relaxation of the perfect supercell, and band edges in the primitive cell, in our DFT code (144 atoms): 19 s on one H200.", "HSE06 electron–phonon couplings with the band edges in our DFT code (144 atoms): 171 s on one H100.", "DD-r²SCAN in our DFT code: both charges' relaxations, the points of both curves, and the searches for lower electronic states (144 atoms): 290 s on one H100.", "DD-r²SCAN relaxation of the perfect supercell, and band edges in the primitive cell, in our DFT code (144 atoms): 17 s on one H200.", "HISS in our DFT code: both charges' relaxations, the points of both curves, and the searches for lower electronic states (144 atoms): 255 s on one H100.", "HISS relaxation of the perfect supercell, and band edges in the primitive cell, in our DFT code (144 atoms): 49 s on one H200.", "r²SCAN in our DFT code: both charges' relaxations, the points of both curves, and the searches for lower electronic states (144 atoms): 1,019 s on 32 vCPUs (AMD EPYC 9755).", "r²SCAN relaxation of the perfect supercell, and band edges in the primitive cell, in our DFT code (144 atoms): 20 s on 32 vCPUs (AMD EPYC)."]}